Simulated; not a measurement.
{"formula": "Sc4InSiC2", "space_group": "P-6m2", "property": "optical response and colour of a metal", "method": {"name": "r²SCAN", "program": "dft", "known_error": "In our tests on 21 metals, its reflectance near 633 nm missed the measured one by 4 percentage points in the median, but by 19 to 28 in copper, TiN and AuAl₂, and in an earlier test by 38 in VN."}, "notes": ["The spectrum is that of independent particles, without local fields or spin–orbit coupling. The free electrons' damping isn't calculated, but taken as 0.1 eV. The transitions between bands are smeared by 0.1 eV, and their lifetimes, which would smooth peaks and dips, are left out.", "The lowest plasmon is taken as the first energy at which ε₁ rises through zero with an ε₂ under 2, or under 5 if that zero is sharp. The strongest peak of energy loss can lie far higher. Over 8 eV ε₁ often grazes zero, so the plasmon can be many eV wide, and another zero could have counted. Its energy hasn't been tested against measurement."], "values": {"unscreened_plasma_energy_of_free_electrons_eV": 4.4, "least_unscreened_plasma_energy_over_polarisations_eV": 0.28, "polarisation_of_plasmon_and_onset": "across c", "lowest_plasmon_eV": 12.87, "interband_onset_eV": null, "reflectance_percent": {"450 nm": 40, "550 nm": 52, "633 nm": 57, "650 nm": 57}, "permittivity_at_633_nm": {"ε1": -3.3, "ε2": 14}, "dip_in_reflectance": {"wavelength_nm": 420, "reflectance_percent": 37}, "interband_ε2": {"0.5 eV": 9.5, "0.75 eV": 9.9, "1 eV": 16, "1.25 eV": 18, "1.5 eV": 24, "2 eV": 13, "3 eV": 8.9, "5 eV": 7.3}, "plasmonic_quality_−ε1/ε2_at_633_nm": 0.23, "colour_CIELAB": {"L*": 77, "a*": 0, "b*": 12, "C*": 12}, "sunlight_absorbed_by_an_opaque_piece_percent": 46, "daylight_through_a_10_nm_film_percent": 33, "width_of_hyperbolic_range_eV": 0.52, "absorption_of_a_small_sphere_in_water_um2_per_um3": {"400 to 700 nm": 21, "700 to 1350 nm": 5.2}, "mean_interband_ε2_from_800_to_2500_nm": 15}, "structure": {"cell": {"a": 3.324, "c": 14.614}, "sites": [["Sc", "2g", 0, 0, 0.3492], ["Sc", "2h", "1/3", "2/3", 0.1808], ["In", "1a", 0, 0, 0], ["Si", "1d", "1/3", "2/3", 0.5], ["C", "2i", "2/3", "1/3", 0.2632]], "relaxed_in": "r²SCAN", "starting_structure": "a calculated one from the Open Quantum Materials Database"}, "ground_state": {"method": "r²SCAN", "program": "dft", "energy_above_hull_meV_per_atom": 79, "magnetic_order": "none"}, "notes_on_the_results": {"notes": ["A reflectance is a flat surface's at normal incidence, and the colour is that of its mirror reflection in daylight. They and ε are means over polarisations. The film is free-standing, and the sunlight is AM1.5G. The sphere is far smaller than the wavelength, and a value for a range is a mean over photon energy. The dip is the lowest clear local minimum from 390 to 750 nm, and its place is only rough.", "The crystal is so anisotropic that the film is calculated from the whole tensor of ε, and not from its mean. The film's value is the daylight that passes through flat grains which are much wider than the wavelength, averaged over all their orientations, for unpolarised light that falls face on. A single crystal 10 nm thick would pass 31 to 37%, depending on its orientation. A film whose grains are far smaller than its thickness would pass 34%, by Bruggeman's effective medium. We haven't tested either model of the grains against a measured film, and grains of a size between them can give a value outside both.", "The free electrons' plasma energy is 4.40 eV (5.4 across c and 0.3 along c). The plasmon is given for light polarised across c, where the crystal conducts best. That polarisation's ε₁ first rises through zero at 1.20 eV, but with an ε₂ of 20 that is too damped to count as a plasmon. The lowest zero that is sharp, or has little loss, is the plasmon at 12.87 eV.", "Up to 8 eV, the mean ε₂ of the transitions between bands has a local peak of 24 at 1.5 eV. For light polarised across c, the ε₂ of the transitions between bands is already over 1 at 0.3 eV, the lowest energy that is looked at, so no onset is given. A clear window, in which it stays under 1 just above the plasmon, is looked for only where the plasmon lies under 5 eV.", "At 633 nm, by axis, ε is −10 + 15i across c and 11 + 12i along c. Depending on the polarisation, it reflects 66% across c and 40% along c, a contrast of 26 points.", "The absorption of a small sphere of it in water has no strong, clear peak between 0.5 and 5 eV, but rises to 69 μm² per μm³ by 5 eV. The sphere's plasmon needs ε₁ near −3.5 and a small ε₂.", "From 0.3 eV, the lowest energy that is looked at, to 0.82 eV the crystal is hyperbolic: ε₁ is negative for one polarisation and positive for another, and in both larger in size than ε₂. The loss matters least at 0.47 eV, where ε is −110 + 38i across c and 24 + 8.1i along c. Its upper end is set by the negative ε₁, and just beyond it ε is −17 + 17i across c."]}, "run_times": {"this_property": ["r²SCAN single point with independent-particle optics (8 atoms, 507 k-points, 98 bands, k·p interpolation between the k-points): 1.7 min on 4 vCPUs (Intel Xeon)."]}}